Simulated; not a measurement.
{"formula": "SrZnAsF", "space_group": "P4/nmm", "property": "point defect", "of": {"defect": "Zn on Sr's site"}, "method": {"name": "r²SCAN supercell at one k-point, searched from several starting structures in PBEsol, corrected for its size, and set against HSE06's band edges", "program": "VASP 6.6.1, with our DFT code for the band edges and the permittivity, and pydefect 0.10.1 for the correction", "known_error": "This sort of defect wasn't checked systematically, but donors' levels deeper than 0.1 eV were 0.4 eV from measured ones on average, and anion vacancies' 0.6 eV; formation energies were 0.5 eV off for Schottky and Frenkel pairs, nearly all in halides, and a like calculation of neutral oxygen vacancies was 0.8 eV off."}, "notes": ["Charges from +2 to −2 were calculated, in a supercell of 64 atoms whose images lie 11.6 Å apart. There, at one mean-value k-point, away from Γ, VASP relaxed 16 defect structures with PBEsol, and then, with r²SCAN, the best at each charge that the defect held. A relaxation stops, often at its first step in the second functional, once it is predicted to gain under 4 meV more in the first or 8 meV in the second, and that gain is counted. One that runs out of steps may have up to 50 meV left. The size correction (after Kumagai and Oba) uses a static permittivity of 13.1 to 17.0 by axis.", "F₂ is taken as no richer than at 1000 K and 1 bar, and all else is at 0 K."], "values": {"host_band_gap_eV": 1.5, "stable_charges": [0, -1, -2], "transition_levels": [{"charges": "0/-1", "above_valence_band_eV": 0.9, "below_conduction_band_eV": 0.61}, {"charges": "-1/-2", "above_valence_band_eV": 1.12, "below_conduction_band_eV": 0.39}], "formation_energy_with_fermi_level_at_valence_band_top_eV": {"0": 2.37, "-1": 3.27, "-2": 4.39}, "formation_energy_with_fermi_level_in_mid_gap_eV": 2.37, "growth_for_these_energies": {"favours_the_defect": "most", "chemical_potentials_from_elements_at_0_K_eV": {"Zn": 0.0, "Sr": -3.11}, "in_equilibrium_with": ["solid SrF₂ from the Materials Project", "solid Zn₃As₂ from the Materials Project"]}, "opposite_growth": {"chemical_potentials_from_elements_at_0_K_eV": {"Zn": -0.11, "Sr": -1.66}, "in_equilibrium_with": ["solid SrF₂ from the Materials Project", "solid Sr₂ZnAs₂ (structure by analogy)"], "adds_to_formation_energy_eV": 1.56}, "unpaired_electrons": {"0": 0, "-1": 1, "-2": 0}, "capture_of_a_carrier": {"charge_before": -1, "captures": "hole", "zero_phonon_line_eV": 0.9, "relaxation_energy_eV": 0.37, "mean_phonon_energy_meV": 18, "huang_rhys_factor": 20.8, "classical_barrier_to_nonradiative_capture_eV": 0.19, "emission_peak_if_radiative_eV": 0.53, "emission_width_at_300_K_eV": 0.33}}, "structure": {"origin_choice": 2, "cell": {"a": 4.099, "c": 9.124}, "sites": [["Sr", "2c", 0.25, 0.25, 0.3468], ["Zn", "2a", 0.75, 0.25, 0], ["As", "2c", 0.25, 0.25, 0.8318], ["F", "2b", 0.75, 0.25, 0.5]], "relaxed_in": "r²SCAN", "starting_structure": "a calculated one from the Materials Project"}, "ground_state": {"method": "r²SCAN", "program": "our DFT code", "energy_above_hull_meV_per_atom": 0, "magnetic_order": "none"}, "notes_on_the_results": {"notes": ["Aligned by the mean electrostatic potential, HSE06's valence-band top lies 0.22 eV below r²SCAN's, and its conduction-band bottom 0.21 eV above r²SCAN's, whose gap is 1.07 eV with the supercell's settings. Unless it is said below, a deep level stays put while those edges move, so its depth changes by that edge's shift.", "At a charge of 0, it has 4 As at 2.74 to 2.85 Å and 4 Zn at 2.88 to 2.93 Å, where Sr had 4 F at 2.48 Å and 4 As at 3.32 Å (of which 4 F are now 3.51 to 3.57 Å away), and lies 1.3 Å off the site. At a charge of −1, with one unpaired electron and 46% of the atoms' spin on one Zn, it has 4 As at 2.91 to 2.99 Å, 4 Zn at 3.07 Å and 4 F at 3.27 to 3.32 Å, where Sr had 4 F at 2.48 Å and 4 As at 3.32 Å, and lies 0.9 Å off the site. At a charge of −2, it has 4 F at 3.07 Å, 5 As at 3.14 to 4.18 Å and 4 Zn at 3.29 to 3.33 Å, where Sr had 4 F at 2.48 Å and 4 As at 3.32 Å, and lies 0.5 Å off the site.", "At a charge of −1 the defect can capture a hole from the valence-band top, which frees 0.90 eV. The atoms then move, by 4.1 amu^½ Å in mass-weighted distance, and give 0.37 eV to phonons, so the emission peaks at 0.53 eV. Of that relaxation, 0.13 eV is the correction for the cell's size, mostly for the ions' polarisation beyond it. The motion and its forces are only those within the cell. By the forces that set off that motion, the phonons' mean energy is 18 meV, and so the Huang–Rhys factor is 21. That makes the band 0.19 eV wide at half its height in the cold, and 0.33 eV at 300 K. The two states' parabolas cross 0.19 eV up, which is the classical barrier to capture without light. Any error in HSE06's gap passes into these energies. Stiff modes rule the phonons' mean energy, so the Huang–Rhys factor is a lower bound. In our tests in GaN, this method's emission peaks were 0.15 to 0.9 eV too low.", "The charge −1 is stable by only 0.11 eV, which is within this method's error, so it may not be stable at all. An electron that might trap itself beside it wasn't sought. Only the nearest neighbours are listed, so longer bonds may be left out.", "The remaining notes are on the crystal's structure and ground state.", "At its size, the gap in r²SCAN is typically 20 to 40% too narrow, by our tests, and can be under half the real one."]}, "run_times": {"this_property": ["Our DFT code, r²SCAN single point (8 atoms, 64 k-points): 6 s on 4 vCPUs (AMD EPYC).", "Our DFT code, HSE06 single point (8 atoms, 147 k-points): 24 s on 16 vCPUs (AMD EPYC).", "Our DFT code, r²SCAN single point with band energies (8 atoms, 128 k-points, bands at 4 k-points): 12 s on 4 vCPUs (Intel Xeon).", "Our DFT code, r²SCAN DFPT Γ-point phonons, permittivity and Born charges with their ground state (8 atoms, 144 k-points, 1,152-point k-mesh for the density and further k-points of its own for the field's response): 74 s on 16 vCPUs (AMD EPYC).", "pydefect, finite-size charge corrections, 17 runs: 2 to 3 s each on 4 vCPUs, summing to 37 s.", "Its runs, timed or not, include those on the perfect crystal, and any on an element, but not those behind its hull of competing phases."]}}